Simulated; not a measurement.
{"formula": "Sr8MgPt2", "space_group": "C2/m", "property": "plasma frequency and Fermi velocity", "method": {"name": "r²SCAN", "program": "The DFT code and BoltzTraP2 26.3.1", "known_error": "In our tests on 28 metals, its plasma frequencies missed the measured ones by 13% in the median and were mostly too high, most of all in the magnets Fe and FeSn, at 1.7 and 2.6 times the measured."}, "notes": ["BoltzTraP2 interpolated the bands from 2860 irreducible k-points. The sums over the Fermi surface are at 300 K, without spin–orbit coupling. The plasma frequency is Drude's, unscreened. All electrons are taken to have one mean free path λ, which isn't calculated. Correlations that make electrons heavier are left out."], "structure": {"cell": {"a": 9.77, "b": 14.376, "c": 6.244, "beta": 101.67}, "sites": [["Sr", "4g", 0, 0.2524, 0], ["Sr", "4i", 0.3848, 0, 0.2165], ["Sr", "8j", 0.1952, 0.1365, 0.5834], ["Mg", "2a", 0, 0, 0], ["Pt", "4h", 0, 0.3146, 0.5]], "relaxed_in": "r²SCAN", "starting_structure": "a calculated one from the Alexandria database"}, "values": {"plasma_frequency_eV": 2.07, "rms_fermi_velocity_1e5_m_per_s": 2.69, "resistivity_times_mean_free_path_1e-16_ohm_m2": 34.1, "lowest_plasma_frequency_eV": 1.97, "highest_plasma_frequency_eV": 2.24, "resistivity_times_mean_free_path_along_best_axis_1e-16_ohm_m2": 30.1, "resistivity_times_mean_free_path_along_worst_axis_1e-16_ohm_m2": 38.3}, "ground_state": {"method": "r²SCAN", "program": "dft", "energy_above_hull_meV_per_atom": 87, "magnetic_order": "none"}, "notes_on_the_results": {"notes": ["The plasma frequency is 2.24 eV at 8° from a, 1.99 at 8° from the normal to the ab plane and 1.97 along b, with a root mean square of 2.07. On their own k-mesh, these sums have 0.89 states per eV and atom at the Fermi level.", "The resistivity times λ is 30.1 × 10⁻¹⁶ Ω m² at 4° from a, 34.7 at 4° from the normal to the ab plane and 38.3 along b, with a harmonic mean of 34.1."]}, "run_times": {"this_property": ["r²SCAN single point with band energies, 10 runs (11 atoms, 120 k-points): from 10 s (bands at 160 k-points) to 75 s (bands at 1,430 k-points) on 16 vCPUs, summing to 7.7 min.", "BoltzTraP2, band interpolation and Boltzmann transport, 5 runs (11 atoms): from 2 s (7 bands, 63 irreducible k-points) to 38 s (8 bands, 2,860 irreducible k-points) on 4 vCPUs (AMD EPYC), summing to 52 s.", "Together these used 2.1 vCPU-hours."]}}